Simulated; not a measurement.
{"material": "ZrCr₂ on CdTe(001)", "family": "metallic compounds on III–V and II–VI semiconductors", "design": {"semiconductor": "CdTe", "face": "(001)", "contact": "ZrCr2"}, "name": "ZrCr₂ on CdTe(001)", "semiconductor": "CdTe", "semiconductor_face": "(001)", "contact": "ZrCr2", "contact_structure": "relaxed from COD 1524738", "contact_space_group": "Fd-3m", "spin": "none, so any magnetic order is left out", "terminating_element": null, "segregated_element": null, "method": "Periodic cells of alternating semiconductor and contact, each with two interfaces and its own orientation of the contact, which takes the strain. The learned potential PET-MAD chose each cell's endings and arrangement. Our DFT code then relaxed all but the semiconductor's middle in r²SCAN (PAW, 480 eV). A barrier joins r²SCAN's Fermi level to the bulk's HSE06 band edges through the electrostatic potential in that middle, with spin–orbit coupling in the valence edge. It and the interface energy are means of the cell's two interfaces. The interface energy is against the bulk semiconductor and the strained contact, whose strain energy is the learned potential's, at the chemical potentials given, and against the pure element for any added atoms. A relaxation has settled once its forces are under 0.12 eV/Å and the next step promises under 0.03 eV, or once they are under 0.35 eV/Å and two steps have gained under 0.03 eV.", "check_against_measurements": {"summary": "This method failed its comparison with measurements on such contacts. Against 47 published barriers of cleanly laid contacts on III–V crystals, nearly all pure metals and two on an antimony-covered face, it was 0.30 eV off (root mean square), and 0.19 eV too low on average. The difference between two contacts on one crystal was 0.22 eV off, which is worse than the 0.17 eV of predicting none, though the difference between two semiconductors under one metal did beat that. These compounds, the ordered alloys and interface energies are unchecked. So these values are this method's, and aren't known to be a real contact's.", "properties": {}}, "notes": ["with one cell, the barrier is that of the arrangement found, and another search could give a different one", "every interface is clean and at 0 K; the search lets the outer 3 to 4 Å of each crystal mix, which for a reactive metal can take up most or all of the contact, as that may be only 11 Å thick", "the search is short and can miss the lowest arrangement, and the barriers have no image lowering or band bending", "the k-mesh is shifted to leave out the zone's centre, so states at a band's very edge aren't sampled; a negative barrier means that the Fermi level lies in the band, and its size is rough", "VASP supplied the band edges' small steps from the k-mesh to the true extrema, and the spin–orbit shift", "the comparison with measurements above has no II–VI crystal; in a separate one, electron barriers on ZnS, ZnTe and CdTe were nearly 0.4 eV too low"], "caution": "Some of these results are doubtful; see the notes after them.", "electron_barrier_eV": 0.5, "hole_barrier_eV": 0.75, "hse06_band_gap_eV": 1.24, "interface_energy_J_per_m2": 0.38, "values_are": "means over the cells", "cells_without_a_result": 0, "barrier_standard_error_eV": 0.14, "barrier_standard_error_is": "from the 0.14 eV by which such a contact's cells usually scatter", "chemical_potentials_against_the_elements_eV": {"Cd": -0.57, "Te": -0.57, "Zr": 0.0, "Cr": 0.0}, "cells": [{"contact_face": "(100)", "contact_strains_percent": [3.2, 3.2], "area_angstrom2": 107.6, "formula": "Cd35Cr54Te42Zr32", "electron_barrier_eV": 0.5, "hole_barrier_eV": 0.75, "interface_energy_J_per_m2": 0.38, "rough_electron_barriers_at_the_semiconductors_upper_and_lower_faces_from_the_field_in_its_middle_eV": [0.59, 0.4], "k_mesh": [4, 4, 1], "largest_force_eV_per_angstrom": 0.135, "relaxation_settled": true, "thickest_mixed_layer_angstrom": 0.8, "contact_atoms": 86, "contact_atoms_over_3.6_angstrom_from_the_semiconductors": 50, "structure_from_the_learned_potential": {"lattice_angstrom": [[4.639, 9.278, 0.0], [-9.278, 4.639, 0.0], [-2.678, 4.172, 37.445]], "species": ["Cr", "Cr", "Cr", "Cr", "Cr", "Cr", "Cr", "Cr", "Zr", "Zr", "Zr", "Zr", "Cr", "Cr", "Cr", "Cr", "Cr", "Cd", "Cr", "Cr", "Zr", "Zr", "Zr", "Zr", "Te", "Te", "Te", "Te", "Te", "Te", "Cd", "Cd", "Cd", "Cd", "Te", "Te", "Te", "Te", "Te", "Cd", "Cd", "Cd", "Cd", "Cd", "Te", "Te", "Te", "Te", "Te", "Cd", "Cd", "Cd", "Cd", "Cd", "Te", "Te", "Te", "Te", "Te", "Cd", "Cd", "Cd", "Cd", "Cd", "Te", "Te", "Te", "Te", "Te", "Cd", "Cd", "Cd", "Cd", "Cd", "Te", "Te", "Te", "Te", "Te", "Cd", "Cd", "Cd", "Cd", "Cd", "Te", "Te", "Te", "Te", "Te", "Cd", "Cd", "Cd", "Cd", "Te", "Te", "Cd", "Te", "Te", "Te", "Zr", "Zr", "Zr", "Zr", "Cr", "Te", "Cr", "Cr", "Cr", "Cr", "Cr", "Cr", "Zr", "Zr", "Zr", "Zr", "Cr", "Cr", "Cr", "Cr", "Cr", "Cr", "Cr", "Cr", "Zr", "Zr", "Zr", "Zr", "Cr", "Cr", "Cr", "Cr", "Cr", "Cr", "Cr", "Cr", "Zr", "Zr", "Zr", "Zr", "Cr", "Cr", "Cr", "Cr", "Cr", "Cr", "Cr", "Cr", "Zr", "Zr", "Zr", "Zr", "Cr", "Cr", "Cr", "Cr", "Cr", "Cr", "Cr", "Cr", "Zr", "Zr", "Zr", "Zr"], "cartesian_positions_angstrom": [[0.119, 9.757, -15.466], [2.53, 8.548, -15.471], [-2.296, 5.047, -15.508], [0.205, 3.788, -15.496], [-6.769, 7.34, -15.361], [-4.513, 6.226, -15.396], [-4.479, 11.992, -15.406], [-2.21, 10.856, -15.392], [-6.777, 10.278, -14.658], [-4.512, 3.332, -14.638], [-2.177, 7.995, -14.657], [-9.125, 5.629, -14.619], [-1.64, 3.255, -13.96], [0.914, 8.334, -14.046], [-2.595, 1.34, -13.839], [-6.19, 5.78, -13.522], [-5.121, 7.845, -13.532], [-0.336, 5.823, -13.594], [-3.855, 10.364, -13.58], [-7.459, 3.188, -13.512], [-8.023, 7.929, -12.801], [-3.326, 5.604, -12.849], [-5.682, 12.606, -12.88], [-0.974, 10.295, -12.87], [-6.166, 9.916, -11.821], [-5.234, 3.702, -11.826], [-8.404, 5.245, -11.8], [-2.799, 8.287, -11.809], [-1.221, 4.131, -11.438], [1.457, 9.378, -11.522], [-5.534, 6.826, -10.836], [-3.441, 11.273, -10.897], [0.134, 0.106, -8.588], [0.043, 9.343, -8.779], [-4.484, 11.367, -8.273], [-4.603, 2.673, -8.204], [-0.04, 6.704, -8.343], [-4.72, 7.185, -8.252], [0.013, 2.699, -8.142], [2.082, 6.928, -6.511], [-2.318, 2.339, -6.537], [-2.33, 6.924, -6.636], [-2.164, 11.589, -6.496], [-6.93, 6.954, -6.559], [2.32, 9.278, -4.92], [-2.32, 4.639, -4.92], [-2.32, 9.278, -4.92], [-6.959, 4.639, -4.92], [-6.959, 9.278, -4.92], [-4.639, 9.278, -3.28], [0.0, 0.0, -3.28], [0.0, 4.639, -3.28], [0.0, 9.278, -3.28], [-4.639, 4.639, -3.28], [-4.639, 11.598, -1.64], [0.0, 2.32, -1.64], [0.0, 6.959, -1.64], [0.0, 11.598, -1.64], [-4.639, 6.959, -1.64], [-2.32, 6.959, 0.0], [-2.32, 11.598, 0.0], [-6.959, 6.959, 0.0], [2.32, 6.959, 0.0], [-2.32, 2.32, 0.0], [-2.32, 9.278, 1.64], [-6.959, 4.639, 1.64], [-6.959, 9.278, 1.64], [2.32, 9.278, 1.64], [-2.32, 4.639, 1.64], [0.0, 4.639, 3.28], [0.0, 9.278, 3.28], [-4.639, 4.639, 3.28], [-4.639, 9.278, 3.28], [0.0, 0.0, 3.28], [0.0, 6.959, 4.92], [0.0, 11.598, 4.92], [-4.639, 6.959, 4.92], [-4.639, 11.598, 4.92], [0.0, 2.32, 4.92], [-6.925, 7.06, 6.547], [2.344, 6.888, 6.524], [-2.287, 2.399, 6.629], [-2.323, 6.872, 6.564], [-2.343, 11.481, 6.519], [-2.74, 9.23, 8.132], [2.015, 4.672, 8.165], [-2.05, 4.664, 8.313], [-7.11, 4.665, 8.148], [2.562, 9.115, 8.316], [-0.14, 9.29, 8.904], [-4.574, 4.519, 9.279], [-6.122, 9.877, 10.57], [-8.521, 5.126, 10.549], [0.457, 11.299, 10.898], [-1.278, 7.524, 11.246], [2.89, 8.239, 11.199], [-5.526, 6.682, 11.465], [-3.408, 11.409, 11.478], [0.486, 3.627, 11.522], [-5.973, 3.943, 12.485], [-3.647, 8.658, 12.494], [-1.499, 1.73, 12.484], [0.959, 6.314, 12.581], [-7.782, 6.224, 13.232], [-3.007, 4.218, 13.346], [-6.518, 8.696, 13.288], [-5.507, 10.801, 13.224], [-4.249, 13.477, 13.242], [-0.657, 8.899, 13.454], [0.206, 10.701, 13.464], [-1.79, 6.609, 13.725], [2.135, 8.634, 14.223], [-2.565, 10.979, 14.268], [-4.849, 6.36, 14.305], [-0.177, 4.005, 14.335], [-0.196, 1.082, 15.004], [-7.148, 4.573, 15.056], [-4.879, 9.216, 15.056], [-2.555, 8.098, 15.116], [-0.166, 6.899, 15.136], [2.104, 5.73, 15.102], [-2.526, 2.175, 15.123], [-4.927, 3.385, 15.128], [-4.863, 12.119, 15.872], [-0.218, 9.781, 16.055], [-7.177, 7.456, 15.9], [-2.528, 5.152, 16.088], [-5.451, 5.16, 16.819], [-0.784, 2.793, 16.819], [-3.146, 9.792, 16.812], [1.545, 7.473, 16.822], [-4.305, 7.489, 16.84], [0.385, 5.121, 16.87], [-1.975, 12.105, 16.81], [2.692, 9.789, 16.789], [-8.348, 5.142, 17.651], [-3.69, 2.822, 17.697], [-6.026, 9.797, 17.67], [-1.37, 7.471, 17.736], [-3.702, 5.726, 18.539], [0.94, 3.399, 18.565], [-1.384, 10.376, 18.572], [3.247, 8.052, 18.538], [-6.058, 6.904, 18.503], [-1.349, 4.551, 18.613], [-3.712, 11.536, 18.512], [0.962, 9.194, 18.606], [-3.704, 8.646, 19.405], [0.946, 6.304, 19.444], [-6.036, 3.986, 19.382], [-1.377, 1.663, 19.43], [0.386, 10.936, 20.266], [-4.31, 13.282, 20.249], [-1.941, 6.283, 20.29], [-6.637, 8.632, 20.258], [-3.088, 3.98, 20.278], [-7.8, 6.316, 20.269], [-0.79, 8.602, 20.323], [-5.452, 10.966, 20.278], [-2.535, 10.964, 21.098], [2.106, 8.629, 21.212], [-4.87, 6.304, 21.014], [-0.22, 3.991, 21.241]]}, "structure_relaxed_in_r2scan": {"lattice_angstrom": [[4.639, 9.278, 0.0], [-9.278, 4.639, 0.0], [-3.035, 4.164, 37.35]], "species": ["Cr", "Cr", "Cr", "Cr", "Cr", "Cr", "Cr", "Cr", "Zr", "Zr", "Zr", "Zr", "Cr", "Cr", "Cr", "Cr", "Cr", "Cd", "Cr", "Cr", "Zr", "Zr", "Zr", "Zr", "Te", "Te", "Te", "Te", "Te", "Te", "Cd", "Cd", "Cd", "Cd", "Te", "Te", "Te", "Te", "Te", "Cd", "Cd", "Cd", "Cd", "Cd", "Te", "Te", "Te", "Te", "Te", "Cd", "Cd", "Cd", "Cd", "Cd", "Te", "Te", "Te", "Te", "Te", "Cd", "Cd", "Cd", "Cd", "Cd", "Te", "Te", "Te", "Te", "Te", "Cd", "Cd", "Cd", "Cd", "Cd", "Te", "Te", "Te", "Te", "Te", "Cd", "Cd", "Cd", "Cd", "Cd", "Te", "Te", "Te", "Te", "Te", "Cd", "Cd", "Cd", "Cd", "Te", "Te", "Cd", "Te", "Te", "Te", "Zr", "Zr", "Zr", "Zr", "Cr", "Te", "Cr", "Cr", "Cr", "Cr", "Cr", "Cr", "Zr", "Zr", "Zr", "Zr", "Cr", "Cr", "Cr", "Cr", "Cr", "Cr", "Cr", "Cr", "Zr", "Zr", "Zr", "Zr", "Cr", "Cr", "Cr", "Cr", "Cr", "Cr", "Cr", "Cr", "Zr", "Zr", "Zr", "Zr", "Cr", "Cr", "Cr", "Cr", "Cr", "Cr", "Cr", "Cr", "Zr", "Zr", "Zr", "Zr", "Cr", "Cr", "Cr", "Cr", "Cr", "Cr", "Cr", "Cr", "Zr", "Zr", "Zr", "Zr"], "cartesian_positions_angstrom": [[0.516, 9.856, -15.418], [2.954, 8.639, -15.42], [-1.821, 5.092, -15.366], [0.562, 3.901, -15.359], [-6.434, 7.456, -15.358], [-4.072, 6.296, -15.35], [-4.087, 12.108, -15.366], [-1.748, 10.936, -15.365], [-6.357, 10.364, -14.637], [-4.086, 3.406, -14.628], [-1.79, 8.088, -14.594], [-8.72, 5.708, -14.598], [-1.155, 3.438, -13.98], [1.317, 8.39, -13.976], [-2.337, 1.085, -13.831], [-5.724, 5.921, -13.606], [-4.719, 7.833, -13.601], [0.11, 5.96, -13.482], [-3.383, 10.528, -13.609], [-7.069, 3.196, -13.564], [-7.612, 7.994, -12.774], [-2.891, 5.677, -12.804], [-5.256, 12.669, -12.818], [-0.576, 10.358, -12.792], [-5.771, 9.977, -11.842], [-4.786, 3.762, -11.848], [-7.997, 5.324, -11.78], [-2.384, 8.339, -11.743], [-0.79, 4.172, -11.442], [1.816, 9.299, -11.434], [-5.156, 6.861, -10.898], [-2.991, 11.36, -10.873], [0.063, 0.11, -8.687], [-0.022, 9.314, -8.972], [-4.469, 11.375, -8.352], [-4.655, 2.623, -8.213], [-0.024, 6.693, -8.347], [-4.696, 7.296, -8.221], [-0.04, 2.692, -8.124], [2.073, 6.94, -6.511], [-2.369, 2.331, -6.539], [-2.316, 6.93, -6.653], [-2.236, 11.588, -6.515], [-6.953, 6.946, -6.589], [2.32, 9.278, -4.92], [-2.32, 4.639, -4.92], [-2.32, 9.278, -4.92], [-6.959, 4.639, -4.92], [-6.959, 9.278, -4.92], [-4.639, 9.278, -3.28], [0.0, 0.0, -3.28], [0.0, 4.639, -3.28], [0.0, 9.278, -3.28], [-4.639, 4.639, -3.28], [-4.639, 11.598, -1.64], [0.0, 2.32, -1.64], [0.0, 6.959, -1.64], [0.0, 11.598, -1.64], [-4.639, 6.959, -1.64], [-2.32, 6.959, 0.0], [-2.32, 11.598, 0.0], [-6.959, 6.959, 0.0], [2.32, 6.959, 0.0], [-2.32, 2.32, 0.0], [-2.32, 9.278, 1.64], [-6.959, 4.639, 1.64], [-6.959, 9.278, 1.64], [2.32, 9.278, 1.64], [-2.32, 4.639, 1.64], [0.0, 4.639, 3.28], [0.0, 9.278, 3.28], [-4.639, 4.639, 3.28], [-4.639, 9.278, 3.28], [0.0, 0.0, 3.28], [0.0, 6.959, 4.92], [0.0, 11.598, 4.92], [-4.639, 6.959, 4.92], [-4.639, 11.598, 4.92], [0.0, 2.32, 4.92], [-6.918, 7.068, 6.566], [2.342, 6.884, 6.544], [-2.293, 2.42, 6.629], [-2.324, 6.883, 6.581], [-2.341, 11.484, 6.52], [-2.738, 9.243, 8.132], [1.982, 4.682, 8.18], [-2.062, 4.664, 8.321], [-7.092, 4.664, 8.144], [2.526, 9.132, 8.308], [-0.156, 9.295, 8.976], [-4.577, 4.464, 9.345], [-6.072, 9.878, 10.583], [-8.416, 5.236, 10.582], [0.519, 11.273, 10.988], [-1.305, 7.451, 11.243], [3.004, 8.266, 11.19], [-5.491, 6.728, 11.485], [-3.347, 11.453, 11.489], [0.52, 3.658, 11.6], [-5.911, 4.008, 12.497], [-3.604, 8.7, 12.511], [-1.415, 1.738, 12.51], [1.004, 6.386, 12.582], [-7.721, 6.179, 13.312], [-2.966, 4.246, 13.343], [-6.399, 8.887, 13.378], [-5.497, 10.858, 13.176], [-4.166, 13.562, 13.19], [-0.643, 8.857, 13.49], [0.337, 10.928, 13.637], [-1.758, 6.636, 13.75], [2.172, 8.701, 14.254], [-2.491, 11.048, 14.266], [-4.778, 6.426, 14.317], [-0.136, 4.093, 14.373], [-0.194, 1.191, 15.056], [-7.097, 4.668, 15.048], [-4.799, 9.285, 15.058], [-2.489, 8.21, 15.084], [-0.102, 7.023, 15.103], [2.135, 5.815, 15.08], [-2.46, 2.243, 15.143], [-4.872, 3.448, 15.142], [-4.801, 12.197, 15.87], [-0.168, 9.862, 16.048], [-7.116, 7.546, 15.935], [-2.484, 5.239, 16.074], [-5.388, 5.243, 16.805], [-0.732, 2.906, 16.821], [-3.086, 9.904, 16.818], [1.606, 7.566, 16.83], [-4.233, 7.589, 16.824], [0.455, 5.258, 16.843], [-1.923, 12.19, 16.808], [2.733, 9.842, 16.82], [-8.289, 5.235, 17.643], [-3.645, 2.902, 17.693], [-5.958, 9.891, 17.657], [-1.324, 7.567, 17.708], [-3.64, 5.824, 18.517], [0.999, 3.507, 18.516], [-1.345, 10.47, 18.558], [3.333, 8.137, 18.527], [-5.987, 6.999, 18.497], [-1.295, 4.655, 18.542], [-3.652, 11.628, 18.514], [1.014, 9.293, 18.568], [-3.651, 8.727, 19.39], [1.005, 6.404, 19.404], [-5.976, 4.08, 19.362], [-1.313, 1.757, 19.395], [0.439, 11.04, 20.239], [-4.239, 13.368, 20.235], [-1.887, 6.388, 20.239], [-6.551, 8.739, 20.238], [-3.037, 4.077, 20.236], [-7.716, 6.416, 20.219], [-0.732, 8.707, 20.26], [-5.397, 11.053, 20.257], [-2.494, 11.042, 21.067], [2.167, 8.718, 21.122], [-4.805, 6.389, 21.004], [-0.161, 4.08, 21.128]]}}], "notes_on_the_results": {"notes": ["in cell 1 the two interfaces together are rich in the semiconductor's anions, as the search could choose among a face's endings and add atoms; a real contact with fewer to draw on could have another barrier", "the chemical potentials given are in the middle of the range that the two crystals allow; the search could add or remove atoms at those, as if from a reservoir, and the interface energy includes what that gained; had the two crystals been their only source, with pure elements left over, the same cells would give about 0.7 J/m², or less if those elements reacted in turn", "the calculated gap is 0.2 to 0.4 eV narrower than the measured one"]}, "run_times": ["structure search with the learned potential PET-MAD (163 atoms): 1,138 s on 16 vCPUs (AMD EPYC).", "r²SCAN relaxation in our DFT code (163 atoms): 671 s on 60 vCPUs (AMD EPYC).", "r²SCAN single point in our DFT code (163 atoms): 1,002 s on 60 vCPUs (AMD EPYC)."]}